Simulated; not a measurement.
{"material": "amorphous Si₀.₆B₀.₄O₀.₇₂N₀.₇₂ on 4H-SiC", "family": "amorphous insulators on GaN and silicon carbide", "design": {"channel": "4H-SiC", "host": "Si", "guest": "B", "share": 0.4, "nitrogen": 0.5}, "what": "one cell of amorphous Si₀.₆B₀.₄O₀.₇₂N₀.₇₂", "formula": "B22N40O39Si33", "method": "Quenched from the melt with the learned potential PET-MAD, which also gave the vibrations, and relaxed with its cell in r²SCAN (our DFT code). The gap with vibrations is from one snapshot, so its difference from the gap at rest is noisy. A gap is at Γ. It passes over one filled level for every 20 anions, and up to as many empty ones that are spread over fewer than ten atoms. The optical permittivity is from r²SCAN in VASP.", "check_against_measurements": {"summary": "Barriers for holes were compared with 18 photoemission values from three groups, mostly of simple oxides on GaN. A change of insulator within one group's values was 0.63 eV off, against 1.03 eV for predicting no change, but among the metal oxides alone it was hardly better than predicting no change. Barriers for electrons failed the same check (1.6 eV off, no better than no change), and oxynitrides, the interface's own dipole and the other properties are unchecked.", "properties": {"barrier for holes": {"bar": "missed, with an error in a change of 0.63 eV, where 0.5 was allowed and predicting no change gives 1.03", "least_change_taken_as_resolved": "0.65 eV"}}, "failed": {"barrier for electrons": "an error in a change of 1.63 eV, against a bar of 0.50 and 1.60 for predicting no change"}}, "known_limit": "Against 12 measured cases on GaN and SiC, ten of this method's conduction edges were within about 0.8 eV, as often high as low. MgO's was about 3 eV too low, and that of an oxide of Al and Ti 1.5 eV too high. So a change in the barrier for electrons between insulators was no better than predicting none.", "caveats": ["By our own rule, a cell is partly crystallised if its cations' strongest Bragg peak is over half a perfect crystal's. Glassy ones have 0.15 to 0.4 of it, and some lie between.", "The hybrid's gaps of these glasses can miss those of real films by about 2 eV either way. Silica's is 9.9 eV against a measured 8.9 (Afanas'ev and Stesmans, 2000), and MgO's barriers on GaN are 2.3 eV for holes and 0.1 for electrons, against a measured 1.2 and 2.8 (Supardan and colleagues, 2019)."], "quench_ps": 13.8, "partly_crystallised": false, "density_g_cm3": 2.32, "optical_permittivity_zz": 2.761, "gap_ev": {"r2scan": 4.392, "hse06": 5.326, "dielectric_dependent_pbe0": 7.093, "dielectric_dependent_pbe0_with_vibrations": 6.642}, "cations": {"B": {"anions_around": 2.909, "median_bond_angstrom": 1.41}, "Si": {"anions_around": 4.0, "median_bond_angstrom": 1.703}}, "largest_force_left_ev_angstrom": 0.043, "structure_from_learned_potential": {"lattice_angstrom": [[11.893, 0.0, 0.0], [0.0, 11.893, 0.0], [0.0, 0.0, 11.893]], "sites_fractional": [["B", 0.5834, 0.0689, 0.3818], ["O", 0.1172, 0.5666, 0.3175], ["O", 0.309, 0.817, 0.7633], ["Si", 0.7202, 0.0235, 0.6365], ["N", 0.6715, 0.5666, 0.6578], ["N", 0.2964, 1.0, 0.3605], ["N", 0.3963, 0.9984, 0.6538], ["O", 0.3114, 0.7234, 0.9399], ["B", 0.7102, 0.4864, 0.7225], ["B", 0.129, 0.3341, 0.4287], ["N", 0.4885, 0.0343, 0.4474], ["O", 0.6824, 0.7477, 0.7826], ["O", 0.6384, 0.168, 0.411], ["N", 0.9978, 0.4227, 0.8318], ["B", 0.1861, 0.14, 0.7313], ["N", 0.3092, 0.6053, 0.154], ["O", 0.8566, 0.849, 0.8827], ["B", 0.6754, 0.0377, 0.1959], ["Si", 0.8705, 0.365, 0.8728], ["O", 0.6722, 0.7891, 0.3562], ["N", 0.4873, 0.7101, 0.2601], ["O", 0.3545, 0.3738, 0.2044], ["B", 0.0009, 0.71, 0.7173], ["B", 0.3724, 0.4638, 0.6723], ["Si", 0.1212, 0.6914, 0.2578], ["B", 0.0793, 0.6422, 0.0326], ["Si", 0.6048, 0.6718, 0.3374], ["B", 0.0944, 0.5646, 0.6413], ["N", 0.8579, 0.9006, 0.4336], ["O", 0.4485, 0.1336, 0.9294], ["Si", 0.2848, 0.6097, 0.0064], ["O", 0.4092, 0.5389, 0.5946], ["B", 0.6502, 0.622, 0.5483], ["O", 0.099, 0.7075, 0.1257], ["Si", 0.0468, 0.555, 0.8723], ["N", 0.1539, 0.5671, 0.9761], ["Si", 0.4404, 0.3101, 0.2945], ["O", 0.3388, 0.3607, 0.6349], ["N", 0.5699, 0.6007, 0.4614], ["B", 0.8612, 0.9384, 0.8128], ["Si", 0.3872, 0.0314, 0.9981], ["O", 0.1067, 0.4467, 0.6319], ["Si", 0.5223, 0.0009, 0.5793], ["B", 0.7877, 0.3383, 0.6679], ["Si", 0.9096, 0.0305, 0.4838], ["Si", 0.2874, 0.089, 0.2441], ["O", 0.3713, 0.4942, 0.7834], ["N", 0.0239, 0.3202, 0.4204], ["O", 0.6174, 0.0085, 0.2929], ["N", 0.7646, 0.4028, 0.774], ["O", 0.4773, 0.808, 0.8702], ["Si", 0.8692, 0.6638, 0.0619], ["Si", 0.3453, 0.3054, 0.5099], ["N", 0.383, 0.1771, 0.3109], ["N", 0.6502, 0.9252, 0.5567], ["N", 0.7595, 0.632, 0.9717], ["N", 0.8082, 0.1015, 0.551], ["O", 0.9593, 0.1014, 0.3762], ["N", 0.8757, 0.2247, 0.8587], ["N", 0.6864, 0.5777, 0.2666], ["O", 0.8394, 0.791, 0.1067], ["B", 0.3694, 0.4357, 0.8838], ["Si", 0.4107, 0.2161, 0.8255], ["O", 0.3618, 0.3231, 0.8906], ["O", 0.5222, 0.2605, 0.7542], ["N", 0.9777, 0.6434, 0.9716], ["N", 0.6921, 0.2791, 0.6232], ["Si", 0.3475, 0.6729, 0.2794], ["N", 0.002, 0.7301, 0.336], ["Si", 0.0545, 0.9515, 0.6855], ["Si", 0.9546, 0.8605, 0.3335], ["Si", 0.0199, 0.6041, 0.4129], ["O", 0.012, 0.0099, 0.5692], ["Si", 0.9701, 0.147, 0.8011], ["Si", 0.7266, 0.8372, 0.4713], ["N", 0.2402, 0.7686, 0.2978], ["O", 0.3116, 0.9789, 0.8969], ["B", 0.6233, 0.2352, 0.1872], ["O", 0.7969, 0.3104, 0.4282], ["N", 0.1771, 0.0172, 0.7203], ["N", 0.8891, 0.6872, 0.7251], ["O", 0.2355, 0.3448, 0.4358], ["O", 0.0883, 0.9313, 0.3683], ["N", 0.6012, 0.098, 0.6592], ["N", 0.0821, 0.2137, 0.7337], ["N", 0.5706, 0.331, 0.2258], ["Si", 0.7313, 0.2143, 0.4975], ["N", 0.673, 0.8435, 0.9941], ["B", 0.3807, 0.0915, 0.4173], ["Si", 0.8234, 0.5247, 0.2752], ["B", 0.7451, 0.5114, 0.994], ["Si", 0.7458, 0.7611, 0.9014], ["O", 0.1456, 0.1096, 0.2339], ["Si", 0.908, 0.3783, 0.4689], ["N", 0.0869, 0.6372, 0.5399], ["O", 0.508, 0.5301, 0.1662], ["O", 0.8937, 0.5905, 0.1758], ["B", 0.3497, 0.1116, 0.6324], ["Si", 0.2217, 0.8815, 0.3893], ["N", 0.371, 0.4962, 0.9871], ["B", 0.3662, 0.7795, 0.8564], ["O", 0.7409, 0.9521, 0.1565], ["N", 0.9654, 0.0042, 0.7917], ["N", 0.7297, 0.715, 0.5476], ["B", 0.7497, 0.8643, 0.088], ["O", 0.7703, 0.9677, 0.7488], ["N", 0.9015, 0.516, 0.4034], ["O", 0.7788, 0.407, 0.2207], ["B", 0.6019, 0.2156, 0.6842], ["Si", 0.4475, 0.5206, 0.4641], ["O", 0.6552, 0.4697, 0.0495], ["N", 0.0585, 0.8089, 0.6626], ["B", 0.1171, 0.7603, 0.5684], ["O", 0.1978, 0.8235, 0.5119], ["O", 0.4716, 0.9353, 0.0479], ["Si", 0.6475, 0.4556, 0.1879], ["N", 0.6679, 0.1451, 0.1484], ["O", 0.3566, 0.5819, 0.3819], ["O", 0.9627, 0.9476, 0.2237], ["Si", 0.0273, 0.3584, 0.7034], ["O", 0.3178, 0.069, 0.1109], ["Si", 0.0434, 0.0413, 0.2876], ["Si", 0.3042, 0.9544, 0.7591], ["N", 0.3069, 0.1683, 0.7365], ["Si", 0.3822, 0.4811, 0.1283], ["O", 0.8329, 0.4361, 0.9807], ["B", 0.5048, 0.6531, 0.1536], ["N", 0.0829, 0.6184, 0.7481], ["N", 0.446, 0.3756, 0.4289], ["N", 0.9011, 0.3552, 0.6179], ["O", 0.5146, 0.7021, 0.0543], ["Si", 0.7613, 0.6914, 0.6851], ["N", 0.3446, 0.1626, 0.5239], ["Si", 0.533, 0.8263, 0.9944]]}, "structure_after_r2scan": {"lattice_angstrom": [[12.192, -0.234, -0.007], [-0.234, 11.773, 0.117], [-0.007, 0.117, 11.721]], "sites_fractional": [["B", 0.5819, 0.0648, 0.3793], ["O", 0.1111, 0.5679, 0.3181], ["O", 0.3037, 0.8174, 0.7626], ["Si", 0.7243, 0.0195, 0.6355], ["N", 0.6735, 0.5541, 0.6539], ["N", 0.3009, 0.999, 0.3629], ["N", 0.4017, 0.0035, 0.6635], ["O", 0.3131, 0.7255, 0.9435], ["B", 0.7091, 0.4724, 0.7207], ["B", 0.1289, 0.3357, 0.421], ["N", 0.4898, 0.0358, 0.4519], ["O", 0.6827, 0.7376, 0.7791], ["O", 0.6459, 0.1613, 0.4062], ["N", 0.9948, 0.4212, 0.839], ["B", 0.189, 0.1432, 0.735], ["N", 0.3094, 0.6039, 0.1566], ["O", 0.8558, 0.8422, 0.8821], ["B", 0.6661, 0.038, 0.1904], ["Si", 0.8691, 0.3602, 0.8777], ["O", 0.6733, 0.7926, 0.3524], ["N", 0.4866, 0.7103, 0.2575], ["O", 0.3563, 0.3691, 0.2021], ["B", 0.9954, 0.7091, 0.7181], ["B", 0.3567, 0.4625, 0.6699], ["Si", 0.1226, 0.6955, 0.2598], ["B", 0.0778, 0.6464, 0.036], ["Si", 0.6026, 0.675, 0.3343], ["B", 0.092, 0.5671, 0.6457], ["N", 0.861, 0.9015, 0.4329], ["O", 0.4558, 0.1299, 0.925], ["Si", 0.2778, 0.6095, 0.0088], ["O", 0.4111, 0.5378, 0.5996], ["B", 0.6493, 0.6179, 0.5464], ["O", 0.105, 0.7148, 0.1257], ["Si", 0.0422, 0.5562, 0.8782], ["N", 0.1476, 0.57, 0.9804], ["Si", 0.4416, 0.3118, 0.2947], ["O", 0.3171, 0.363, 0.6257], ["N", 0.5667, 0.6026, 0.4608], ["B", 0.8648, 0.9343, 0.8127], ["Si", 0.3921, 0.0287, 0.9983], ["O", 0.1081, 0.45, 0.6395], ["Si", 0.5254, 0.999, 0.585], ["B", 0.7937, 0.3334, 0.6674], ["Si", 0.9143, 0.0341, 0.4829], ["Si", 0.2946, 0.0885, 0.2446], ["O", 0.3444, 0.4905, 0.7817], ["N", 0.0258, 0.3389, 0.4191], ["O", 0.6064, 0.0042, 0.2873], ["N", 0.7676, 0.3939, 0.7749], ["O", 0.4744, 0.8114, 0.8621], ["Si", 0.8684, 0.6708, 0.0622], ["Si", 0.338, 0.3031, 0.5045], ["N", 0.3894, 0.1763, 0.3117], ["N", 0.6508, 0.9232, 0.5545], ["N", 0.7622, 0.63, 0.973], ["N", 0.8124, 0.0998, 0.5477], ["O", 0.9724, 0.1061, 0.3754], ["N", 0.88, 0.2193, 0.862], ["N", 0.6823, 0.581, 0.2658], ["O", 0.834, 0.798, 0.1032], ["B", 0.363, 0.4351, 0.8839], ["Si", 0.4186, 0.2166, 0.8226], ["O", 0.3872, 0.325, 0.8934], ["O", 0.5241, 0.2575, 0.7402], ["N", 0.9772, 0.6458, 0.9768], ["N", 0.6987, 0.2768, 0.6179], ["Si", 0.3477, 0.6759, 0.2805], ["N", 0.0063, 0.7338, 0.3368], ["Si", 0.0552, 0.9534, 0.6876], ["Si", 0.9583, 0.8628, 0.3352], ["Si", 0.0175, 0.6054, 0.4141], ["O", 0.0132, 0.0157, 0.5713], ["Si", 0.9739, 0.1451, 0.8069], ["Si", 0.7275, 0.8378, 0.4698], ["N", 0.2424, 0.7698, 0.3003], ["O", 0.3099, 0.9763, 0.902], ["B", 0.6168, 0.237, 0.1862], ["O", 0.8059, 0.307, 0.4239], ["N", 0.1782, 0.019, 0.722], ["N", 0.8863, 0.6815, 0.7245], ["O", 0.2329, 0.3263, 0.42], ["O", 0.0939, 0.9333, 0.3703], ["N", 0.6111, 0.0926, 0.6636], ["N", 0.0863, 0.2154, 0.7415], ["N", 0.5692, 0.3323, 0.2284], ["Si", 0.7369, 0.21, 0.493], ["N", 0.6718, 0.8439, 0.9869], ["B", 0.385, 0.0911, 0.4204], ["Si", 0.8172, 0.5309, 0.2791], ["B", 0.745, 0.5077, 0.9948], ["Si", 0.7425, 0.7568, 0.8999], ["O", 0.1571, 0.1121, 0.2325], ["Si", 0.9102, 0.3814, 0.4704], ["N", 0.0838, 0.6394, 0.542], ["O", 0.5052, 0.5307, 0.1624], ["O", 0.8892, 0.6011, 0.1813], ["B", 0.3539, 0.1133, 0.6359], ["Si", 0.223, 0.8816, 0.3924], ["N", 0.3572, 0.4954, 0.9867], ["B", 0.3642, 0.781, 0.8543], ["O", 0.7342, 0.9571, 0.1512], ["N", 0.9687, 0.0014, 0.7958], ["N", 0.7297, 0.7119, 0.5451], ["B", 0.7457, 0.8688, 0.083], ["O", 0.7778, 0.9634, 0.7466], ["N", 0.8965, 0.5204, 0.4067], ["O", 0.7731, 0.4127, 0.2227], ["B", 0.6083, 0.212, 0.6809], ["Si", 0.445, 0.5233, 0.4662], ["O", 0.6528, 0.4659, 0.0477], ["N", 0.0533, 0.8108, 0.6623], ["B", 0.1141, 0.7626, 0.5712], ["O", 0.1987, 0.8264, 0.5185], ["O", 0.4753, 0.9333, 0.045], ["Si", 0.6455, 0.4575, 0.1881], ["N", 0.6554, 0.1474, 0.1438], ["O", 0.3536, 0.5869, 0.3887], ["O", 0.9703, 0.9523, 0.2233], ["Si", 0.0279, 0.3583, 0.7098], ["O", 0.3263, 0.0661, 0.1116], ["Si", 0.0534, 0.0451, 0.2881], ["Si", 0.3021, 0.9564, 0.7622], ["N", 0.3093, 0.1703, 0.7391], ["Si", 0.38, 0.482, 0.128], ["O", 0.8278, 0.4317, 0.9837], ["B", 0.5025, 0.6543, 0.1505], ["N", 0.076, 0.6215, 0.7514], ["N", 0.4401, 0.379, 0.4282], ["N", 0.9059, 0.3516, 0.6205], ["O", 0.5132, 0.7022, 0.0481], ["Si", 0.762, 0.6828, 0.6832], ["N", 0.3468, 0.1608, 0.5248], ["Si", 0.5339, 0.8279, 0.9865]]}, "run_times": ["r²SCAN and HSE06 on the channel's crystal in our DFT code (8 atoms): 8 s on 16 vCPUs (Intel Xeon).", "melt, quench and vibrations of the glass with PET-MAD, 6 runs (134 atoms): 2,565 to 3,136 s each on 4 vCPUs (AMD EPYC).", "r²SCAN relaxation of the glass in our DFT code, 6 runs (134 atoms): 119 to 272 s each on 16 vCPUs (AMD EPYC).", "levels of the glass in our DFT code, once with HSE06 and twice with dielectric-dependent PBE0, 6 runs (134 atoms): 158 to 208 s each on 16 vCPUs (AMD EPYC).", "melt and quench of the insulator on the channel with PET-MAD, 10 runs (307 atoms): 1,135 to 2,115 s each on 16 vCPUs (AMD EPYC, Intel Xeon).", "r²SCAN relaxation of the stack in our DFT code, 10 runs (403 atoms): 185 to 526 s each on 16 vCPUs (AMD EPYC, Intel Xeon)."]}